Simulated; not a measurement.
{"formula": "Rb6AtCl5", "space_group": "C2/m", "property": "relaxed structure and formation energy", "method": {"name": "r²SCAN+rVV10", "program": "our DFT code", "known_error": "On compounds with a large volume per atom in our tests, it missed measured formation enthalpies by 0.06 eV per atom and volumes by 1.7% on average."}, "notes": ["A learned potential took the relaxation's first steps, and DFT finished it. No distortion of lower symmetry was looked for, except any that an order of spins or orbitals brings, so the crystal may be unstable against one.", "The values with spin–orbit coupling rest on a further run, with no atom moved. All the others leave it out. In our tests on six compounds, our DFT code and VASP differed by 0.01 eV per atom on average in the coupling's effect on the formation energy.", "The hull is built from a list of measured and predicted phases of these elements, in the same method. Most of those were relaxed by a learned potential and then loosely by DFT, which in a few left the potential's cell as it was.", "A label such as Rb1 counts that element's sites, in the structure's order.", "The formation energy is relative to bcc Rb, solid At₂ (a calculated form, as the solid has never been made) and Cl₂ molecules.", "Our list of phases has no other structure of this formula, so none was compared.", "Nearly all the compounds of At from which the hull is built are copies of like elements' compounds, so a missing competing phase is likelier than usual.", "Spin–orbit coupling, left out unless a result names it, is strong in At. In our r²SCAN tests it raised four astatides' formation energies by 0.2 eV per At atom, lowered KAtF₄'s by as much, and narrowed the astatides' gaps by up to 0.9 eV.", "Astatine has no stable isotope, so this crystal is radioactive.", "The gap in r²SCAN+rVV10 is typically 20 to 30% too narrow, by our tests.", "With spin–orbit coupling a gap in r²SCAN+rVV10 is usually too narrow, so it needn't be nearer the real one than the gap without."], "structure": {"cell": {"a": 8.234, "b": 14.236, "c": 8.218, "beta": 109.67}, "sites": [["Rb", "4i", 0.2683, 0, 0.7384], ["Rb", "8j", 0.2337, 0.3214, 0.7393], ["At", "2a", 0, 0, 0], ["Cl", "2d", 0, 0.5, 0.5], ["Cl", "4g", 0, 0.3324, 0], ["Cl", "4h", 0, 0.1602, 0.5]], "relaxed_in": "r²SCAN+rVV10", "before_relaxation": {"source": "a guess, made by putting other elements into another crystal's structure, with its cell estimated from like compounds, by learned potentials and a fit to DFT's volumes", "space_group": "C2/m", "cell": {"a": 8.304, "b": 14.37, "c": 8.279, "beta": 109.61}, "sites": [["Rb", "4i", 0.2704, 0, 0.7367], ["Rb", "8j", 0.2324, 0.3202, 0.738], ["At", "2a", 0, 0, 0], ["Cl", "2d", 0, 0.5, 0.5], ["Cl", "4g", 0, 0.3326, 0], ["Cl", "4h", 0, 0.1587, 0.5]]}}, "values": {"formation_energy_eV_per_atom": -2.128, "energy_above_hull_meV_per_atom": 26, "band_gap_eV": 4.39, "gap_is_direct": true, "least_direct_gap_eV": 4.39, "density_g_per_cm3": 3.3, "volume_Å3_per_atom": 37.79, "magnetic_order": "none", "formation_energy_with_spin_orbit_eV_per_atom": -2.108, "band_gap_with_spin_orbit_eV": 3.73, "least_direct_gap_with_spin_orbit_eV": 3.73, "dimensions_of_bonding": 3, "is_polar": false, "nearest_neighbours_Å": {"Rb–Cl": 3.16, "Rb–At": 3.56}, "neighbours": {"Rb1": "5 Cl (1 at 3.16, 2 at 3.32 and 2 at 3.35 Å) and 1 At at 3.56 Å [RbCl₅At octahedron, angles 86 to 94°]", "Rb2": "5 Cl at 3.21 to 3.41 Å and 1 At at 3.56 Å [RbCl₅At octahedron, angles 85 to 94°]", "At": "6 Rb at 3.56 Å", "Cl1": "6 Rb (2 at 3.16 and 4 at 3.39 Å)", "Cl2": "6 Rb (2 at 3.32, 2 at 3.33 and 2 at 3.35 Å)", "Cl3": "6 Rb (2 at 3.21, 2 at 3.32 and 2 at 3.41 Å)"}, "lowest_mixture_of_other_formulas": [{"formula": "RbCl", "space_group": "Pm-3m", "share_of_atoms": 0.833, "formation_energy_eV_per_atom": -2.282, "structure_is_from": "the Materials Project"}, {"formula": "RbAt", "space_group": "Pm-3m", "share_of_atoms": 0.167, "formation_energy_eV_per_atom": -1.516, "structure_is_by_analogy": true}], "energy_above_that_mixture_meV_per_atom": 26}, "notes_on_the_results": {"notes": ["The RbCl in the mixture lies 5 meV per atom below its usual form, which is in space group Fm-3m (COD 9009736).", "The relaxed crystal is itself among the listed phases, one built by analogy with a form of Rb₆ICl₅.", "No moments survive from a start with parallel spins.", "The band gap is direct, at Γ."]}, "run_times": {"relaxation_and_ground_state": ["The learned potential PET-MAD, first guess at the structure, which DFT may not use (12 atoms): 10 s on 4 vCPUs (Intel Xeon).", "Our DFT code, r²SCAN+rVV10 single point, 2 runs (12 atoms): 29 s (20 k-points) and 86 s (3×3×3 k-mesh, spin-polarised) on 4 vCPUs (Intel Xeon).", "Our DFT code, r²SCAN+rVV10 relaxation, 2 runs (12 atoms): 32 s (100 k-points, 2 steps) and 95 s (3×3×3 k-mesh, 11 steps) on 16 vCPUs (Intel Xeon).", "Our DFT code, r²SCAN+rVV10 single point with band energies (12 atoms, 3×3×3 k-mesh, bands at 75 k-points): 25 s on 16 vCPUs (Intel Xeon).", "Our DFT code, r²SCAN+rVV10 single point with band energies (12 atoms, 3×3×3 k-mesh, bands at 5 k-points): 31 s on 4 vCPUs (Intel Xeon).", "Our DFT code, r²SCAN+rVV10+SOC single point with band energies, 2 runs (12 atoms, 20 k-points): 62 s (bands at 10 k-points) and 7.0 min (with a search for the band edges over many further k-points) on 16 vCPUs (Intel Xeon).", "Together these used 3.0 vCPU-hours."]}}